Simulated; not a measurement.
{"formula": "MgAg2Ga", "space_group": "P6_3/mmc", "property": "Bader charges", "method": {"name": "r²SCAN, with Bader's analysis of the density", "program": "our DFT code", "known_error": "In our tests on over 100 crystals, our DFT code's and VASP's mean charges of an element differed by 0.01 e in the median, and by about 0.3 e at most, in perchlorates, where our DFT code's match a calculation with all the electrons."}, "notes": ["A Bader charge is not an oxidation state: in a salt it's usually smaller, and in an alloy it also counts how the atoms share the space.", "Our own script averages the atoms' charges, and gives any maximum of the density on a bond between two like atoms of a non-metal or metalloid to those atoms.", "Electrons between the atoms, as in an electride, count as an atom's unless the density has a maximum there."], "structure": {"cell": {"a": 4.442, "c": 8.564}, "sites": [["Mg", "2c", "1/3", "2/3", 0.25], ["Ag", "4f", "1/3", "2/3", 0.5866], ["Ga", "2a", 0, 0, 0]], "relaxed_in": "r²SCAN", "starting_structure": "a calculated one from the Open Quantum Materials Database"}, "values": {"mean_charges_e": {"Mg": 1.58, "Ag": -0.84, "Ga": 0.09}, "mean_basin_volumes_Å3": {"Mg": 6.8, "Ag": 23.8, "Ga": 18.8}}, "ground_state": {"method": "r²SCAN", "program": "our DFT code", "energy_above_hull_meV_per_atom": 9, "magnetic_order": "none"}, "run_times": {"this_property": ["Our DFT code, r²SCAN single point with Bader charges (8 atoms, 726 k-points): 21 s on 4 vCPUs (Intel Xeon)."]}}